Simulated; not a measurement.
{"formula": "CaYbBr4", "space_group": "Cmmm", "property": "Bader charges", "method": {"name": "r²SCAN+rVV10, with Bader's analysis of the density", "program": "our DFT code", "known_error": "In our tests on over 100 crystals, our DFT code's and VASP's mean charges of an element differed by 0.01 e in the median, and by about 0.3 e at most, in perchlorates, where our DFT code's match a calculation with all the electrons."}, "notes": ["A Bader charge is not an oxidation state: in a salt it's usually smaller, and in an alloy it also counts how the atoms share the space.", "Our own script averages the atoms' charges, and gives any maximum of the density on a bond between two like atoms of a non-metal or metalloid to those atoms.", "The values leave out spin–orbit coupling.", "The remaining notes are on the crystal's structure and ground state.", "r²SCAN binds trivalent Yb too weakly, by about 0.6 eV for each Yb atom beyond its usual error, and divalent YbCl₂ by 0.4, in our tests against measurement.", "r²SCAN puts ytterbium's filled 4f states too high, so the real gap may be much wider than r²SCAN's.", "With spin–orbit coupling a gap in r²SCAN+rVV10 is usually too narrow, so it needn't be nearer the real one than the gap without."], "caution": "The crystal's structure or ground state is in some doubt; see the notes after the results.", "structure": {"cell": {"a": 9.579, "b": 9.564, "c": 4.309}, "sites": [["Ca", "2a", 0, 0, 0], ["Yb", "2c", 0.5, 0, 0.5], ["Br", "4g", 0.3009, 0, 0], ["Br", "4j", 0, 0.1995, 0.5]], "relaxed_in": "r²SCAN+rVV10", "starting_structure": "a calculated one from the Open Quantum Materials Database"}, "values": {"mean_charges_e": {"Ca": 1.57, "Yb": 1.56, "Br": -0.78}, "mean_basin_volumes_Å3": {"Ca": 13.8, "Yb": 17.1, "Br": 41.6}}, "ground_state": {"method": "r²SCAN+rVV10", "program": "our DFT code", "energy_above_hull_meV_per_atom": 18, "magnetic_order": "none"}, "notes_on_the_results": {"notes": ["The remaining notes are on the crystal's structure and ground state.", "Another structure of this formula, one from OQMD in space group C2/m, lies 17 meV per atom below the crystal."]}, "run_times": {"this_property": ["Our DFT code, r²SCAN+rVV10 single point with Bader charges (6 atoms, 192 k-points): 9 s on 4 vCPUs (AMD EPYC)."]}}